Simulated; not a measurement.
{"formula": "K2SnCl6", "space_group": "P2_1/c", "property": "large polarons", "method": {"name": "r²SCAN+rVV10, by Fröhlich's model and Feynman's solution of it, from the band masses, the Born charges and the vibrations at Γ, with the response to a field in r²SCAN", "program": "dft", "known_error": "In our tests on six simple semiconductors and halides, the electrons' coupling lay within 20% of the value that follows from measurements in five (listed by Devreese, arXiv:cond-mat/0004497) and was half of it in CuCl (whose measured phonon we took from memory), and holes, edges of d or f bands and compounds of Pb, Bi or Po weren't tested."}, "notes": ["Spin–orbit coupling is left out. Where an edge is made of the levels of Sn, other than s levels, it can change that carrier's mass severalfold, and the other values change with the mass.", "Masses are in electron masses, at the polar phonons' energy from each band edge, and α is the Fröhlich coupling. The model leaves out short-range forces, which can trap a carrier whatever its α.", "Here k is in the reciprocal vectors of the cell that is given.", "The remaining notes are on the crystal's structure and ground state.", "The gap of a halide in r²SCAN+rVV10 is typically 25 to 35% too narrow, by our tests."], "structure": {"cell": {"a": 6.971, "b": 7.027, "c": 12.095, "beta": 124.76}, "sites": [["K", "4e", 0.2633, 0.044, 0.7514], ["Sn", "2a", 0, 0, 0], ["Cl", "4e", 0.1887, 0.0006, 0.2431], ["Cl", "4e", 0.2287, 0.7197, 0.0237], ["Cl", "4e", 0.3086, 0.2065, 0.0293]], "relaxed_in": "r²SCAN+rVV10", "starting_structure": "a calculated one from the Materials Project"}, "values": {"electron_frohlich_coupling": 3.61, "electron_polaron_binding_meV": 89, "electron_polaron_mass_m_e": 1.5, "hole_frohlich_coupling": null, "hole_polaron_binding_meV": null, "hole_polaron_mass_m_e": null, "mean_longitudinal_polar_phonon_meV": 23}, "ground_state": {"method": "r²SCAN+rVV10", "program": "dft", "energy_above_hull_meV_per_atom": 0, "magnetic_order": "none"}, "notes_on_the_results": {"notes": ["ε∞ is 2.81 and ε₀ is 5.60, and 1/ε∞ − 1/ε₀, as a mean over directions, is 0.177. The longitudinal polar modes that screen most lie between 13 and 41 meV. One mean stands for them only roughly.", "Electrons, at Γ: the conductivity mass is 0.67, and α uses ⟨√m⟩² = 0.67. Summed over the polar modes, α is 3.61, and with a mean phonon of 23 meV the length √(ħ/2mω) is 15.6 Å. The polaron is bound by 88.9 meV, and its mass is 1.5.", "Holes, at Γ: the conductivity mass is 2.6, and α uses ⟨√m⟩² = 3.0. Summed over the polar modes, α is 7.61, and with a mean phonon of 23 meV the length √(ħ/2mω) is 7.4 Å. The polaron is bound by 212 meV, and its mass is 100. By direction and band, the masses run from about 1.6 to 6.9 or more, so one mass stands for them only roughly. The polaron's binding and mass are unsure, since so strongly coupled a carrier may well trap itself and hop, which a large polaron's model doesn't describe. None of these numbers for the holes counts as a value, since in r²SCAN+rVV10 another valley at the zone-boundary point k = (0.5, 0.5, −0.5), or a flat stretch of the band, lies within 0.05 eV of their edge, and the model leaves that out."]}, "run_times": {"this_property": ["r²SCAN+rVV10 finite-difference Γ-point phonons with their ground state (18 atoms, 24 k-points): 2.6 min on 16 vCPUs (Intel Xeon).", "r²SCAN DFPT permittivity and Born charges with their ground state (18 atoms, 24 k-points, further k-points of its own for the field's response): 17 s on 16 vCPUs (AMD EPYC).", "r²SCAN+rVV10 single point with band energies, 2 runs (18 atoms, 24 k-points): 12 s (bands at 22 k-points) and 22 s (bands at 105 k-points) on 16 vCPUs (Intel Xeon).", "r²SCAN+rVV10 single point with band energies (18 atoms, 24 k-points, bands at 5 k-points): 9 s on 4 vCPUs (AMD EPYC).", "Together these used 56 vCPU-minutes."]}}